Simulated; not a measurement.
{"formula": "C10H18O4", "space_group": "P-1", "property": "effective masses", "method": {"name": "r²SCAN+rVV10 without spin–orbit coupling or phonons, as the bare bands' conductivity masses, averaged over each edge's carriers at 300 K", "program": "The DFT code and BoltzTraP2 26.3.1"}, "notes": ["A carrier's mass is the harmonic mean over directions.", "The distance to the next band is the least at one k-point, among the states within 0.1 eV of the edge.", "A density-of-states mass gives the effective density of states at 300 K, and can lie under the conductivity mass where a band isn't parabolic.", "Values are capped at 50 mₑ. A heavier mass is only rough, and the interpolation's noise can make it far too light.", "Coordinates of k are in the reciprocal axes of the conventional cell.", "The remaining notes are on the crystal's structure and ground state.", "In a crystal of molecules, the gap in r²SCAN+rVV10 was typically 35 to 45% narrower than by G₀W₀ in our tests."], "caution": "Some of these results are doubtful; see the notes after them.", "values": {"electron_mass_mₑ": 2.4, "electron_masses_by_direction_mₑ": {"at 22° from a": 1.4, "along [110]": 1.9, "normal to the ab plane": "over 50"}, "electron_density_of_states_mass_mₑ": 3.3, "effective_density_of_conduction_states_at_300_K_per_cm3": 1.5e+20, "conduction_bottom_at": "Γ", "distance_to_the_next_conduction_band_eV": 0.47, "hole_mass_mₑ": 33, "hole_masses_by_direction_mₑ": {"along [1−10]": 14, "at 12° from [10−1]": "over 50", "at 33° from the normal to the bc plane": "over 50"}, "hole_density_of_states_mass_mₑ": 22, "effective_density_of_valence_states_at_300_K_per_cm3": 2.7e+21, "valence_top_at": "near k = (0.27, −0.27, 0.08)", "distance_to_the_next_valence_band_eV": 0.12}, "structure": {"cell": {"a": 4.222, "b": 7.731, "c": 8.593, "alpha": 113.41, "beta": 89.92, "gamma": 98.31}, "sites": [["C", "2i", 0.0313, 0.4939, 0.0842], ["C", "2i", 0.1892, 0.3251, 0.0644], ["C", "2i", 0.2366, 0.0974, 0.359], ["C", "2i", 0.323, 0.1311, 0.2019], ["C", "2i", 0.3614, 0.2669, 0.5232], ["H", "2i", -0.024, 0.0595, 0.3559], ["H", "2i", 0.1883, 0.5121, 0.8502], ["H", "2i", 0.1914, 0.6215, 0.1691], ["H", "2i", 0.2561, 0.3925, 0.5357], ["H", "2i", 0.241, 0.0064, 0.0858], ["H", "2i", 0.3048, 0.2352, 0.6339], ["H", "2i", 0.3376, 0.9712, 0.35], ["H", "2i", 0.378, 0.6948, 0.474], ["H", "2i", 0.4184, 0.8293, 0.8003], ["O", "2i", 0.1689, 0.2885, 0.2041], ["O", "2i", 0.3236, 0.2337, 0.9402]], "relaxed_in": "r²SCAN+rVV10", "starting_structure": "a measured one from the Crystallography Open Database"}, "ground_state": {"method": "r²SCAN+rVV10", "program": "dft", "energy_above_hull_meV_per_atom": 116, "magnetic_order": "none"}, "notes_on_the_results": {"notes": ["Electrons, whose edge lies at Γ: 1.41 mₑ at 22° from a, 1.87 along [110] and 54 normal to the ab plane, with a harmonic mean of 2.38. Their density-of-states mass, with all bands and valleys, is 3.25 mₑ. At the edge's own wavevector, the next band lies 0.66 eV higher. Among the states within 0.1 eV of the edge, that vertical distance falls to about 0.47 eV.", "Holes, whose edge lies at a point near k = (0.27, −0.27, 0.08): 14.0 mₑ along [1−10], 63 at 12° from [10−1] and 200 at 33° from the normal to the bc plane, with a harmonic mean of 32.6. Their density-of-states mass, with all bands and valleys, is 22.4 mₑ. At the edge's own wavevector, the next band lies 0.25 eV lower. Among the states within 0.1 eV of the edge, that vertical distance falls to about 0.12 eV.", "The remaining notes are on the crystal's structure and ground state.", "Its volume ends 7% smaller than in the measured structure from which it began. The calculation leaves out thermal and zero-point expansion."], "on_the_method": {"known_error": "We have no test on crystals of molecules or on bands as narrow as its holes', whose masses depend strongly on the functional, and whose real carriers often hop as small polarons."}}, "run_times": {"this_property": ["r²SCAN+rVV10 single point with band energies, 6 runs (32 atoms, 48 k-points): from 7 s (bands at 112 k-points) to 13 s (bands at 320 k-points) on 16 vCPUs (AMD EPYC), summing to 56 s.", "BoltzTraP2, band interpolation and Boltzmann transport (32 atoms, 5 bands, 475 irreducible k-points): 8 s on 4 vCPUs (AMD EPYC).", "Together these used 15 vCPU-minutes."]}}